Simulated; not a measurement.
{"formula": "Sc6MoO12", "space_group": "R-3", "property": "shifts of the vibrations at Γ with pressure", "method": {"name": "harmonic modes at Γ, from force constants by perturbation theory in r²SCAN, in cells with 2% less and more volume, with the shape and atoms relaxed", "program": "The DFT code, with our own scripts for the modes and their slopes", "known_error": "In our tests on 14 insulators without moments, half of 62 measured slopes, all under 10 cm⁻¹ per GPa, were met within 0.4, and nine in ten within 1.1."}, "notes": ["A Grüneisen parameter is −d ln ν/d ln V, and a slope is that times the frequency over the bulk modulus, both at zero pressure and 0 K.", "In our tests, two codes' Grüneisen parameters differed by up to 0.15 for lines above 170 cm⁻¹, and mostly by up to 0.4 for those from 90 to 150, and none under 90 was compared. For a line near 90 cm⁻¹ that pressure softens fast, they were −5.9 and −4.4.", "Polar modes are taken at their transverse frequencies.", "The remaining notes are on the crystal's structure and ground state.", "The gap in r²SCAN is typically 20 to 30% too narrow, by our tests."], "structure": {"cell": {"a": 9.228, "c": 8.729}, "sites": [["Sc", "18f", 0.0336, 0.2504, 0.6391], ["Mo", "3a", 0, 0, 0], ["O", "18f", 0.0251, 0.185, 0.8798], ["O", "18f", 0.0245, 0.217, 0.3946]], "relaxed_in": "r²SCAN", "starting_structure": "a calculated one from the Alexandria database"}, "values": {"highest_mode_slope_cm-1_per_GPa": 4.5, "highest_mode_gruneisen_parameter": 0.99, "least_gruneisen_parameter_of_modes_from_50_cm-1": 0.33, "modes": [{"frequency_cm-1": 124, "symmetry": "Eu", "allowed_in": "infrared", "gruneisen_parameter": 2.9, "slope_cm-1_per_GPa": 2.0, "kinetic_energy_and_motion": "O 50%, Sc 40%"}, {"frequency_cm-1": 150, "symmetry": "Eg", "allowed_in": "Raman", "gruneisen_parameter": 0.7, "slope_cm-1_per_GPa": 0.6, "kinetic_energy_and_motion": "Sc 73%, O 27%"}, {"frequency_cm-1": 161, "symmetry": "Au", "allowed_in": "infrared", "gruneisen_parameter": 1.5, "slope_cm-1_per_GPa": 1.4, "kinetic_energy_and_motion": "Sc 78%, O 21%"}, {"frequency_cm-1": 181, "symmetry": "Ag", "allowed_in": "Raman", "gruneisen_parameter": 1.98, "slope_cm-1_per_GPa": 2.0, "kinetic_energy_and_motion": "O 52%, Sc 48%"}, {"frequency_cm-1": 185, "symmetry": "Eu", "allowed_in": "infrared", "gruneisen_parameter": 1.41, "slope_cm-1_per_GPa": 1.4, "kinetic_energy_and_motion": "Sc 41%, O 33%, Mo 26%"}, {"frequency_cm-1": 217, "symmetry": "Au", "allowed_in": "infrared", "gruneisen_parameter": 0.33, "slope_cm-1_per_GPa": 0.4, "kinetic_energy_and_motion": "Mo 57%, O 33%"}, {"frequency_cm-1": 221, "symmetry": "Eg", "allowed_in": "Raman", "gruneisen_parameter": 2.03, "slope_cm-1_per_GPa": 2.5, "kinetic_energy_and_motion": "Sc 71%, O 29%"}, {"frequency_cm-1": 222, "symmetry": "Ag", "allowed_in": "Raman", "gruneisen_parameter": 1.88, "slope_cm-1_per_GPa": 2.3, "kinetic_energy_and_motion": "Sc 91%"}, {"frequency_cm-1": 253, "symmetry": "Au", "allowed_in": "infrared", "gruneisen_parameter": 1.04, "slope_cm-1_per_GPa": 1.5, "kinetic_energy_and_motion": "O 57%, Sc 35%"}, {"frequency_cm-1": 259, "symmetry": "Eg", "allowed_in": "Raman", "gruneisen_parameter": 1.96, "slope_cm-1_per_GPa": 2.8, "kinetic_energy_and_motion": "O 59%, Sc 41%"}, {"frequency_cm-1": 264, "symmetry": "Eu", "allowed_in": "infrared", "gruneisen_parameter": 2.01, "slope_cm-1_per_GPa": 3.0, "kinetic_energy_and_motion": "O 52%, Sc 41%"}, {"frequency_cm-1": 266, "symmetry": "Ag", "allowed_in": "Raman", "gruneisen_parameter": 1.21, "slope_cm-1_per_GPa": 1.8, "kinetic_energy_and_motion": "Sc 73%, O 27%"}, {"frequency_cm-1": 304, "symmetry": "Eu", "allowed_in": "infrared", "gruneisen_parameter": 1.7, "slope_cm-1_per_GPa": 2.9, "kinetic_energy_and_motion": "Sc 46%, O 40%"}, {"frequency_cm-1": 307, "symmetry": "Au", "allowed_in": "infrared", "gruneisen_parameter": 2.81, "slope_cm-1_per_GPa": 4.8, "kinetic_energy_and_motion": "O 60%, Sc 34%"}, {"frequency_cm-1": 345, "symmetry": "Au", "allowed_in": "infrared", "gruneisen_parameter": 1.76, "slope_cm-1_per_GPa": 3.4, "kinetic_energy_and_motion": "O 63%, Sc 36%; stretches Sc–O"}, {"frequency_cm-1": 349, "symmetry": "Ag", "allowed_in": "Raman", "gruneisen_parameter": 1.62, "slope_cm-1_per_GPa": 3.2, "kinetic_energy_and_motion": "Sc 69%, O 31%"}, {"frequency_cm-1": 353, "symmetry": "Eg", "allowed_in": "Raman", "gruneisen_parameter": 1.17, "slope_cm-1_per_GPa": 2.3, "kinetic_energy_and_motion": "O 86%"}, {"frequency_cm-1": 367, "symmetry": "Eu", "allowed_in": "infrared", "gruneisen_parameter": 1.55, "slope_cm-1_per_GPa": 3.2, "kinetic_energy_and_motion": "O 78%, Sc 21%; stretches Sc–O"}, {"frequency_cm-1": 375, "symmetry": "Ag", "allowed_in": "Raman", "gruneisen_parameter": 0.91, "slope_cm-1_per_GPa": 1.9, "kinetic_energy_and_motion": "O 92%"}, {"frequency_cm-1": 384, "symmetry": "Eg", "allowed_in": "Raman", "gruneisen_parameter": 1.65, "slope_cm-1_per_GPa": 3.5, "kinetic_energy_and_motion": "O 64%, Sc 36%; stretches Sc–O"}, {"frequency_cm-1": 407, "symmetry": "Eu", "allowed_in": "infrared", "gruneisen_parameter": 0.95, "slope_cm-1_per_GPa": 2.2, "kinetic_energy_and_motion": "O 44%, Sc 37%, Mo 19%"}, {"frequency_cm-1": 414, "symmetry": "Au", "allowed_in": "infrared", "gruneisen_parameter": 1.6, "slope_cm-1_per_GPa": 3.7, "kinetic_energy_and_motion": "O 82%; stretches Sc–O"}, {"frequency_cm-1": 425, "symmetry": "Au", "allowed_in": "infrared", "gruneisen_parameter": 0.91, "slope_cm-1_per_GPa": 2.1, "kinetic_energy_and_motion": "O 58%, Sc 41%"}, {"frequency_cm-1": 429, "symmetry": "Eg", "allowed_in": "Raman", "gruneisen_parameter": 1.61, "slope_cm-1_per_GPa": 3.9, "kinetic_energy_and_motion": "O 57%, Sc 43%; stretches Sc–O"}, {"frequency_cm-1": 447, "symmetry": "Ag", "allowed_in": "Raman", "gruneisen_parameter": 1.04, "slope_cm-1_per_GPa": 2.6, "kinetic_energy_and_motion": "O 98%; stretches Sc–O"}, {"frequency_cm-1": 463, "symmetry": "Eu", "allowed_in": "infrared", "gruneisen_parameter": 1.67, "slope_cm-1_per_GPa": 4.3, "kinetic_energy_and_motion": "O 80%, Sc 18%; stretches Sc–O"}, {"frequency_cm-1": 468, "symmetry": "Eg", "allowed_in": "Raman", "gruneisen_parameter": 0.89, "slope_cm-1_per_GPa": 2.3, "kinetic_energy_and_motion": "O 84%, Sc 16%"}, {"frequency_cm-1": 495, "symmetry": "Ag", "allowed_in": "Raman", "gruneisen_parameter": 1.46, "slope_cm-1_per_GPa": 4.0, "kinetic_energy_and_motion": "O 96%; stretches Sc–O"}, {"frequency_cm-1": 525, "symmetry": "Au", "allowed_in": "infrared", "gruneisen_parameter": 1.59, "slope_cm-1_per_GPa": 4.7, "kinetic_energy_and_motion": "O 97%; stretches Sc–O"}, {"frequency_cm-1": 569, "symmetry": "Ag", "allowed_in": "Raman", "gruneisen_parameter": 1.52, "slope_cm-1_per_GPa": 4.8, "kinetic_energy_and_motion": "O 96%; stretches Sc–O"}, {"frequency_cm-1": 571, "symmetry": "Eu", "allowed_in": "infrared", "gruneisen_parameter": 1.35, "slope_cm-1_per_GPa": 4.3, "kinetic_energy_and_motion": "O 96%; stretches Sc–O and Mo–O"}, {"frequency_cm-1": 588, "symmetry": "Eg", "allowed_in": "Raman", "gruneisen_parameter": 1.73, "slope_cm-1_per_GPa": 5.7, "kinetic_energy_and_motion": "O 99%"}, {"frequency_cm-1": 622, "symmetry": "Eu", "allowed_in": "infrared", "gruneisen_parameter": 1.16, "slope_cm-1_per_GPa": 4.0, "kinetic_energy_and_motion": "O 93%; stretches Sc–O"}, {"frequency_cm-1": 625, "symmetry": "Au", "allowed_in": "infrared", "gruneisen_parameter": 0.97, "slope_cm-1_per_GPa": 3.4, "kinetic_energy_and_motion": "O 96%; stretches Sc–O"}, {"frequency_cm-1": 697, "symmetry": "Eg", "allowed_in": "Raman", "gruneisen_parameter": 1.15, "slope_cm-1_per_GPa": 4.5, "kinetic_energy_and_motion": "O 96%; stretches Sc–O"}, {"frequency_cm-1": 804, "symmetry": "Ag", "allowed_in": "Raman", "gruneisen_parameter": 0.99, "slope_cm-1_per_GPa": 4.5, "kinetic_energy_and_motion": "O 99%; stretches Mo–O and Sc–O"}], "bulk_modulus_GPa": 179, "percent_change_of_axes_for_1_percent_of_volume": {"a": 0.35, "c": 0.3}}, "ground_state": {"method": "r²SCAN", "program": "dft", "energy_above_hull_meV_per_atom": 9, "magnetic_order": "none"}, "notes_on_the_results": {"notes": ["A separate calculation of its harmonic spectrum, by frozen waves, found no imaginary mode at its own wavevectors."]}, "run_times": {"this_property": ["r²SCAN relaxation in a fixed cell, 5 runs (19 atoms, 160 k-points): from 8 s (1 step) to 18 s (5 steps) on 16 vCPUs (AMD EPYC), summing to 61 s.", "r²SCAN DFPT Γ-point phonons with their ground state, 3 runs (19 atoms, 81 k-points): 26 to 31 s each on 16 vCPUs (AMD EPYC), summing to 85 s.", "Together these used 39 vCPU-minutes."]}}